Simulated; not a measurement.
{"formula": "Cs3Rb2UO6", "space_group": "C2/m", "property": "electric field gradients and quadrupole couplings", "method": {"name": "r²SCAN", "program": "dft", "known_error": "In our tests on 74 crystals, none a known magnet or with a U, 83 quadrupole couplings lay typically 10% from the measured ones, but small ones can be far off, and in four salts with nearly degenerate d orbitals Fe's Mössbauer splittings were mostly 1.6 to 3 times too large."}, "notes": ["The gradients are for atoms at rest. Vzz is the tensor's principal value of largest size. A coupling is the size of eQVzz/h, for the isotope's tabulated quadrupole moment Q (Stone, IAEA, INDC(NDS)-0833, 2021). A site's number counts its element's sites in the structure's order.", "Spin–orbit coupling is left out, which can move the gradients at and beside U. In our tests it moved some heavy elements' by next to nothing, and Bi's in Bi₂Se₃ by over half.", "The gradients are those of the magnetic state, whose order, uneven filling of the orbitals or slight distortion can give a site a gradient or an asymmetry that the structure's symmetry forbids. Where it makes a site's atoms differ, the largest is given. An NQR line leaves out the hyperfine field of that order, which would split it.", "The remaining notes are on the crystal's structure and ground state.", "Without a U, r²SCAN can turn an insulating oxide or halide with moments into a metal.", "r²SCAN can give a metal moments that are too large, or that the real one lacks, and can choose the wrong order."], "caution": "The crystal's structure or ground state is in some doubt; see the notes after the results.", "values": {"sites": {"Cs1": {"Vzz_1e21_V_per_m2": -28.2, "asymmetry": 0.21, "isotope": "133Cs", "quadrupole_coupling_size_MHz": 2.34, "highest_NQR_line_MHz": 0.5}, "Cs2": {"Vzz_1e21_V_per_m2": -16.9, "asymmetry": 0.39, "isotope": "133Cs", "quadrupole_coupling_size_MHz": 1.4, "highest_NQR_line_MHz": 0.295}, "Rb": {"Vzz_1e21_V_per_m2": 8.89, "asymmetry": 0.14, "Vzz_axis": "at 66° to its shortest bond (to O)", "isotope": "87Rb", "quadrupole_coupling_size_MHz": 28.7, "highest_NQR_line_MHz": 14.4}, "U": {"Vzz_1e21_V_per_m2": null}, "O1": {"Vzz_1e21_V_per_m2": 5.16, "asymmetry": 0.09, "isotope": "17O", "quadrupole_coupling_size_MHz": 3.19, "highest_NQR_line_MHz": 0.957}, "O2": {"Vzz_1e21_V_per_m2": 5.81, "asymmetry": 0.07, "isotope": "17O", "quadrupole_coupling_size_MHz": 3.59, "highest_NQR_line_MHz": 1.08}}}, "structure": {"cell": {"a": 6.865, "b": 11.811, "c": 6.998, "beta": 108.42}, "sites": [["Cs", "2a", 0, 0, 0], ["Cs", "4g", 0, 0.3286, 0], ["Rb", "4h", 0, 0.1658, 0.5], ["U", "2d", 0, 0.5, 0.5], ["O", "4i", 0.3226, 0, 0.693], ["O", "8j", 0.1834, 0.3791, 0.6839]], "relaxed_in": "r²SCAN", "starting_structure": "a calculated one from the Alexandria database"}, "ground_state": {"method": "r²SCAN", "program": "dft", "energy_above_hull_meV_per_atom": 47, "magnetic_order": "ferromagnetic", "kind_of_order_is_decided_in_this_method": false}, "notes_on_the_results": {"notes": ["In 10²¹ V/m², Vzz comes out as +115 (asymmetry 0.01) at U. That isn't given as a value, since the f shell may be partly filled, and this calculation can't be relied on for which of its orbitals are filled.", "At Cs1, Cs2, O1 and O2, a coarser mesh of k-points may change the gradient by up to a quarter, or by 0.04 × 10²¹ V/m² where it is small.", "The remaining notes are on the crystal's structure and ground state.", "The magnetic order is undecided, since a rougher run with opposed spins, which are slight within the atomic spheres, ended near or below parallel spins and wasn't followed up.", "The ground state's Fermi level lies about 0.2 eV below a gap of about 2.2 eV, with 1 hole between them for every 12 atoms.", "Spin–orbit coupling takes the ground state's density of states at the Fermi level from 0.24 to 0.36 per eV per atom."]}, "run_times": {"this_property": ["r²SCAN single point with electric field gradients, 2 runs (12 atoms, spin-polarised): 98 s (336 k-points) and 2.3 min (720 k-points) on 16 vCPUs (Intel Xeon)."]}}